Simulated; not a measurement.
{"formula": "K2NaRuF6", "space_group": "P2_1/c", "property": "lattice thermal conductivity", "of": {"temperature_K": 600}, "method": {"name": "the phonons' Boltzmann equation with three-phonon, four-phonon and isotope scattering but none by spins, and wave-like tunnelling between branches, on forces from r²SCAN", "program": "The DFT code, phono3py 4.13 and FourPhonon 1.3, with our own scripts for the force constants", "known_error": "Our test against measurement left out runs that failed such a check."}, "notes": ["The crystal is taken as perfectly ordered, and any mixing of its elements on one kind of site, as in a solid solution, would usually lower the conductivity, and greatly if their masses differ widely.", "An element's sites are numbered in the order in which the structure lists them.", "Wavevectors q are in the reciprocal axes of the conventional cell.", "The remaining notes are on the crystal's structure and ground state.", "r²SCAN can choose the wrong magnetic order, or give one to a crystal that really has none."], "caution": "Some of these results are doubtful; see the notes after them.", "structure": {"cell": {"a": 5.848, "b": 5.846, "c": 10.353, "beta": 124.48}, "sites": [["K", "4e", 0.2498, 0.0116, 0.75], ["Na", "2a", 0, 0, 0], ["Ru", "2d", 0.5, 0, 0.5], ["F", "4e", 0.242, 0.0016, 0.2608], ["F", "4e", 0.2346, 0.6964, 0.0096], ["F", "4e", 0.3135, 0.2248, 0.0096]], "relaxed_in": "r²SCAN", "starting_structure": "a calculated one from the Open Quantum Materials Database"}, "values": {"conductivity_W_per_m_K": null}, "ground_state": {"method": "r²SCAN", "program": "dft", "energy_above_hull_meV_per_atom": 0, "magnetic_order": "antiferromagnetic", "kind_of_order_is_decided_in_this_method": false}, "notes_on_the_results": {"notes": ["The conductivity isn't settled, since the fitted force constants miss the cubic forces by 28.7%, where the limit is 25%. That is a failure of the fit, which in a magnet or a metal can come of the electrons changing their state as the atoms move.", "In displacements as large as thermal motion's at 600 K the cubic forces are 32.7% of the harmonic ones, and we trust force constants of the lattice at rest only up to 30%. Its phonons' widths are on average 38.3% of their frequencies, counting none as over 100%, where we trust this perturbation theory only up to 8%. Without four-phonon scattering, whose calculated rates are unsure once they are so high, the mean width would be 16.2%. The solution itself came to 0.62 W/(m K), as a mean over directions. That and the figures below may be far off, and count as no values. In our tests, crystals that were too anharmonic mostly came out at 0.4 to 0.9 times their measured conductivities, but CuI at 4 times. The force constants were fitted to the forces in 36 randomly displaced supercells, with Born charges found by perturbation theory with PBEsol+U, on the crystal as relaxed in that, with a U of 3.5 eV on Ru.", "By direction, the solution came to 0.64 W/(m K) along a, 0.64 along b and 0.61 along c, and its principal values are 0.59, 0.64 and 0.64. The lowest lies 8° from the normal to a and b.", "The forces are those of the antiferromagnetic state that was calculated, at 0 K. Its spins then have less symmetry than the crystal, so the fit averages the force constants over their domains, and misses the harmonic forces by 2.6%. Heat that the spins carry is left out, and so is their scattering of phonons. That scattering would lower the lattice's part, above all where the spins are disordered. In our test at 300 K, MnF₂, MnO and MnTe, and NiO and Fe₂O₃ with a U, came out at 0.7 to 1.4 times their measured conductivities, but Cr₂O₃ at 3.4 times.", "The heat capacity is 2.74 MJ/(m³ K). In displacements as large as classical thermal motion's, the cubic forces are 33% of the harmonic ones. The strongest bonds set that figure, which says little of a loosely held atom. Over all the modes, most of which carry little heat, the phonons' widths are on average 38.3% of their frequencies, and would be 16.2% without four-phonon scattering. Four-phonon collisions make 46% of the scattering of those that carry the heat.", "Half of the heat is carried by phonons below 67 cm⁻¹, and nine tenths below 481, in a spectrum that reaches 582 and whose widest gap runs from 301 to 379. Half is carried by free paths of over 0.25 nm, in modes that hold 3.0% of the heat capacity. Half is carried by phonons that are faster than 1.9 km/s, and half by those that live longer than 0.14 ps. These medians follow whichever modes still carry the heat, so more scattering can raise them.", "By frequency, in steps of 100 cm⁻¹ from zero, the shares of the heat are 56, 9, 22, 1, 5 and 8%. By branch, counted from the lowest at each wavevector, the first 6 carry 18, 22, 5, 2, 2 and 2%, and the other 54 together 49%.", "These are the 8 modes with the largest shares of the heat on this mesh of 405 wavevectors, each with its number of equivalent wavevectors, its frequency, speed and lifetime, and their joint share: branch 2 at q = (0, 1/9, 0), ×2, 19 cm⁻¹, 3.0 km/s, 3.4 ps, 3.0%; branch 2 at q = (1/9, 0, −1/45), ×2, 22 cm⁻¹, 3.0 km/s, 2.6 ps, 2.4%; branch 2 at q = (0, 1/9, 1/5), ×4, 26 cm⁻¹, 2.6 km/s, 1.9 ps, 2.4%; branch 1 at q = (0, 0, 1/5), ×2, 15 cm⁻¹, 2.0 km/s, 4.4 ps, 1.9%; branch 2 at q = (1/9, 0, −2/9), ×2, 22 cm⁻¹, 2.9 km/s, 2.1 ps, 1.9%; branch 2 at q = (1/9, 1/9, −1/45), ×4, 21 cm⁻¹, 2.3 km/s, 2.0 ps, 1.9%; branch 2 at q = (0, 0, 1/5), ×2, 16 cm⁻¹, 2.1 km/s, 3.6 ps, 1.8%; branch 2 at q = (1/9, 1/9, −2/9), ×4, 26 cm⁻¹, 2.6 km/s, 1.1 ps, 1.5%. The modes nearest Γ also stand for the longer waves that the mesh misses, so their shares, and those of the lowest frequencies, depend on the mesh. The four-phonon rates are sampled at random, so the lifetime and share of a mode that is scattered mostly that way can be far off.", "It would be 28% higher without four-phonon scattering, the same with one isotope of each element, and the same by relaxation times. Tunnelling between modes gives 81% of it, or 0.50 W/(m K), which is left out of the shares of the heat above. Our own correction for the longest sound waves, which phono3py's mesh samples poorly, gives 2% of the conductivity. In grains of 100 nm, whose walls scatter every phonon, it is 0.62 W/(m K), or 100% as much. That includes 0.50 W/(m K) of tunnelling, which was calculated again with the walls' scattering added to the modes' widths. Of the heat in those grains, tunnelling aside, half is carried below 71 cm⁻¹ and nine tenths below 485, and the lowest three branches carry 44%. With tunnelling, the conductivity within such a grain is 0.64 W/(m K) along a, 0.64 along b and 0.61 along c. Tunnelling isn't calculated again for the mean values without four-phonon scattering and with one isotope of each element, but is held at 0.50 W/(m K).", "By the fitted force constants, the lowest optical mode at Γ is 37 cm⁻¹, with 67% of its kinetic energy on F (27% on F1 and 22% on F3) and 33% on K; and the lowest mode of the waves that double the cell, at q = (1/2, 0, 0), is 29 cm⁻¹, with 67% of its kinetic energy on F (38% on F2 and 22% on F3) and 29% on K. Under 40 cm⁻¹ the fit can be off by tens of cm⁻¹, and can hide a weak instability. A mode can be low because its atoms are heavy, so these shares needn't show which atom is held most loosely.", "At 600 K its phonons are strongly damped. Heat then also shifts their frequencies, which is left out, and can change the value by a third or more.", "A separate calculation of its harmonic spectrum, by frozen waves, found no imaginary mode at its own wavevectors.", "The remaining notes are on the crystal's structure and ground state.", "The magnetic order is undecided, since the lowest states are too close to rank with confidence.", "The gap depends on the order: in r²SCAN and on the same k-points, another state, with a net moment of 1.0 μB per formula unit, has a gap that is 0.06 eV narrower.", "Without a U, the gap in r²SCAN of a compound with moments on an open d shell can be several times too narrow.", "The ground state leaves out spin–orbit coupling, which is strong on Ru, and can change or remove the moments, and with them the order and any gap."]}, "run_times": {"this_property": ["Drawing of randomly displaced supercells: 4 s on 4 vCPUs (AMD EPYC).", "r²SCAN single point, 40 runs (spin-polarised): from 74 s (120 atoms, 4 k-points) to 21 min (200 atoms, 2×2×2 k-mesh) on 16 vCPUs, summing to 4.9 h.", "PBEsol+U single point, 3 runs (40 atoms, spin-polarised): from 8 s (16 k-points) to 89 s (90 k-points) on 16 vCPUs, summing to 2.0 min.", "PBEsol+U search for the lowest filling of the orbitals (40 atoms, 4 k-points, spin-polarised, light settings): 5.3 min on 4 vCPUs (Intel Xeon).", "PBEsol+U relaxation (40 atoms, 16 k-points, spin-polarised, 19 steps): 3.5 min on 16 vCPUs (Intel Xeon).", "PBEsol+U single point with band energies, 2 runs (40 atoms, 90 k-points, spin-polarised): 62 s (bands at 7 k-points) and 2.0 min (bands at 78 k-points) on 16 vCPUs (Intel Xeon).", "PBEsol+U DFPT permittivity and Born charges with their ground state (40 atoms, 36 k-points, further k-points of its own for the field's response, spin-polarised): 3.7 min on 16 vCPUs (AMD EPYC).", "phono3py and FourPhonon, phonon Boltzmann transport with three-phonon scattering and randomly sampled four-phonon processes, after a fit of force constants to given forces (20 atoms, 405 three-phonon q-points): 7.1 min on 16 vCPUs (AMD EPYC).", "Together these used 85 vCPU-hours."]}}